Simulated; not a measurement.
{"formula": "C18H32CdN6O8", "space_group": "C2", "property": "point defect", "of": {"defect": "S on O's site", "site": ["O", "4c", 0.1802, 0.8916, 0.6753]}, "method": {"name": "r²SCAN+rVV10 supercell at one k-point, searched from several starting structures in PBEsol, corrected for its size, and set against HSE06's band edges", "program": "VASP 6.6.1, with our DFT code for the band edges and the permittivity, and pydefect 0.10.1 for the correction"}, "notes": ["Charges from +2 to −2 were calculated, in a supercell of 130 atoms whose images lie 10.5 Å apart. There, at one mean-value k-point, away from Γ, VASP relaxed 17 defect structures with PBEsol, and then, with r²SCAN+rVV10, the best at each charge that the defect held. A relaxation stops, often at its first step in the second functional, once it is predicted to gain under 4 meV more in the first or 8 meV in the second, and that gain is counted. One that runs out of steps may have up to 50 meV left. The size correction (after Kumagai and Oba) uses a static permittivity of 3.1 to 3.9 by axis. Of three sites it is on the one that is lowest at a charge of 0, by 0.02 and 0.18 eV in PBEsol. Its other charges were started only there, and on another site its levels may differ. Of the four sites that O has, only three were calculated.", "An electron that might trap itself beside it wasn't sought. Only the nearest neighbours are listed, so longer bonds may be left out.", "The remaining notes are on the crystal's structure and ground state.", "The gap in r²SCAN+rVV10 is typically 20 to 30% too narrow, by our tests."], "caution": "Some of these results are doubtful; see the notes after them.", "values": {"stable_charges": null, "transition_levels": null, "formation_energy_with_fermi_level_at_valence_band_top_eV": null, "formation_energy_with_fermi_level_in_mid_gap_eV": null}, "structure": {"cell": {"a": 25.665, "b": 5.437, "c": 8.975, "beta": 107.25}, "sites": [["N", "4c", 0.045, 0, 0.9346], ["N", "4c", 0.1371, 0.5569, 0.5467], ["N", "4c", 0.154, 0.3014, 0.8255], ["H", "4c", 0.012, 0.1436, 0.6432], ["H", "4c", 0.0151, 0.8777, 0.8812], ["H", "4c", 0.0304, 0.8294, 0.6422], ["H", "4c", 0.0703, 0.0578, 0.5866], ["H", "4c", 0.0651, 0.9175, 0.0374], ["H", "4c", 0.0997, 0.854, 0.4088], ["H", "4c", 0.1123, 0.8956, 0.8612], ["H", "4c", 0.1278, 0.3761, 0.5488], ["H", "4c", 0.1485, 0.8117, 0.2111], ["H", "4c", 0.1674, 0.145, 0.7849], ["H", "4c", 0.1758, 0.6468, 0.9156], ["H", "4c", 0.1829, 0.5463, 0.307], ["H", "4c", 0.1952, 0.8384, 0.4007], ["H", "4c", 0.2334, 0.1347, 0.1544], ["H", "4c", 0.239, 0.9252, 0.0092], ["H", "4c", 0.2519, 0.3212, 0.7971], ["Cd", "2a", 0, 0.3339, 0], ["C", "4c", 0.0464, 0.0164, 0.6657], ["C", "4c", 0.0748, 0.5134, 0.2862], ["C", "4c", 0.0804, 0.0358, 0.8362], ["C", "4c", 0.1071, 0.2887, 0.8637], ["C", "4c", 0.1179, 0.6769, 0.3955], ["C", "4c", 0.1643, 0.7208, 0.3239], ["C", "4c", 0.1661, 0.6733, 0.6749], ["C", "4c", 0.1838, 0.5267, 0.8273], ["C", "4c", 0.2448, 0.4735, 0.8679], ["O", "4c", 0.0428, 0.6245, 0.1697], ["O", "4c", 0.0747, 0.2885, 0.3106], ["O", "4c", 0.0864, 0.4652, 0.9113], ["O", "4c", 0.1802, 0.8916, 0.6753]], "relaxed_in": "r²SCAN+rVV10", "starting_structure": "a measured one from the Crystallography Open Database"}, "ground_state": {"method": "r²SCAN+rVV10", "program": "our DFT code", "energy_above_hull_meV_per_atom": 110, "magnetic_order": "none"}, "notes_on_the_results": {"notes": ["The band edges are HSE06's, by our DFT code, 6.3 eV apart. Aligned by the mean electrostatic potential, HSE06's valence-band top lies 0.74 eV below r²SCAN+rVV10's, and its conduction-band bottom 0.47 eV above r²SCAN+rVV10's, whose gap is 5.07 eV with the supercell's settings. Unless it is said below, a deep level stays put while those edges move, so its depth changes by that edge's shift.", "The defect's levels aren't settled, since at a charge of +2 the whole cell rearranged.", "The study goes on without counting those runs of the defect, so none of the numbers below is settled. That leaves no calculated state at a charge of +2, though one there may be stable. It may lie far lower, so any formation energy below may be far too high, and any charge beyond those that were calculated is a guess. As the Fermi level rises through the gap, the defect's charge goes from 0 to −1. (0/−1) lies 5.26 eV above the valence-band top and 1.02 eV below the conduction-band bottom.", "At a charge of 0, it has 1 C at 1.67 Å, where O had 1 C at 1.24 Å, and lies 0.7 Å off the site. At a charge of −1, with one unpaired electron and 63% of the atoms' spin on one C, it has 1 C at 1.75 Å and 1 H at 2.06 Å, where O had 1 C at 1.24 Å and 1 H at 1.78 Å, and lies 0.7 Å off the site, and 3 H atoms have moved 0.7 Å off their sites.", "Formation energy, not settled: 1.42 eV with the Fermi level in mid-gap (1.42 eV at the valence-band top and 0.40 eV at the conduction-band bottom), with chemical potentials, counted from the elements at 0 K, of −1.38 eV for S and −2.56 eV for O, in equilibrium with elemental C, solid Cd(OH)₂ from the Materials Project, solid NH₃·H₂O, solid CH₄ from the Materials Project, solid CdS from the Materials Project and solid H₂O from the Materials Project. By these energies the crystal can't form from H₂, N₂ and O₂ at 1000 K and 1 bar (−0.71 eV for H, −1.03 eV for N and −1.10 eV for O), so, of the growths that its competing phases allow, the one that needs the least of those gases is taken, whether or not it is the best. These energies put the crystal 110 meV per atom above its competing phases of other formulas, so it is taken as level with them, which narrows the chemical potentials' range or fixes them.", "At a charge of −1 the defect can capture a hole from the valence-band top, which frees 5.26 eV. Its luminescence isn't settled, since its levels aren't, so these numbers are only for information. The atoms then move, by 3.0 amu^½ Å in mass-weighted distance, and give 1.08 eV to phonons, so the emission peaks at 4.19 eV. Of that relaxation, 0.24 eV is the correction for the cell's size, mostly for the ions' polarisation beyond it. The motion and its forces are only those within the cell. By the forces that set off that motion, the phonons' mean energy is 108 meV, and so the Huang–Rhys factor is 9.9. That makes the band 0.80 eV wide at half its height in the cold, and 0.82 eV at 300 K. The two states' parabolas cross 4.1 eV up, which is the classical barrier to capture without light. Any error in HSE06's gap passes into these energies.", "At a charge of +2 at least one starting structure didn't settle, or rearranged the whole cell, and is left out.", "These further numbers aren't settled. A state at a charge of +2 isn't counted, since the whole cell rearranged. If it is counted, then by r²SCAN+rVV10's own states, at +2, +1, 0, −1 and −2, the uncounted state at a charge of +2 misses being stable by 0.09 eV."], "on_the_method": {"known_error": "This sort of defect wasn't checked systematically, but donors' levels deeper than 0.1 eV were 0.4 eV from measured ones on average, and anion vacancies' 0.6 eV; formation energies were 0.5 eV off for Schottky and Frenkel pairs, nearly all in halides, and a like calculation of neutral oxygen vacancies was 0.8 eV off."}}, "run_times": {"this_property": ["Our DFT code, r²SCAN single point, 2 runs (65 atoms): 12 s (15 k-points) and 27 s (80 k-points) on 16 vCPUs (AMD EPYC).", "Our DFT code, r²SCAN single point with band energies, 3 runs (65 atoms, 15 k-points): from 21 s (bands at 25 k-points) to 44 s (bands at 44 k-points) on 16 vCPUs (AMD EPYC), summing to 95 s.", "Our DFT code, HSE06 single point with band energies (65 atoms, 15 k-points, bands at 5 k-points): 6.6 min on 16 vCPUs (AMD EPYC).", "Our DFT code, r²SCAN single point with band energies (65 atoms, 36 k-points, bands at 4 k-points): 17 s on 16 vCPUs (AMD EPYC).", "Our DFT code, r²SCAN DFPT Γ-point phonons, permittivity and Born charges with their ground state (65 atoms, 15 k-points, further k-points of its own for the field's response): 3.5 min on 16 vCPUs (AMD EPYC).", "pydefect, finite-size charge corrections, 18 runs: 2 to 4 s each on 4 vCPUs, summing to 43 s.", "Its runs, timed or not, include those on the perfect crystal, and any on an element, but not those behind its hull of competing phases."]}}